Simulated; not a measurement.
{"formula": "SrCu2SiS4", "space_group": "I-42m", "property": "band gap", "method": {"name": "HSE06, without phonons or spin–orbit coupling, but for the values that name the coupling", "program": "dft", "known_error": "In our tests on 80 compounds of Cu or Ag, HSE06 missed the measured gap by 0.35 eV on average, and was usually too narrow."}, "notes": ["Coordinates of k are in the reciprocal axes of the conventional cell."], "structure": {"cell": {"a": 6.21, "c": 8.189}, "sites": [["Sr", "2a", 0, 0, 0], ["Cu", "4d", 0, 0.5, 0.25], ["Si", "2b", 0, 0, 0.5], ["S", "8i", 0.1953, 0.1953, 0.3467]], "relaxed_in": "r²SCAN", "starting_structure": "a calculated one from the Alexandria database"}, "values": {"band_gap_eV": 2.54, "gap_type": "direct", "valence_top_at": "zone-boundary point k = (0, 0, 1)", "conduction_bottom_at": "zone-boundary point k = (0, 0, 1)", "least_direct_gap_eV": 2.54, "band_gap_with_spin_orbit_eV": 2.54}, "measured": ["Measured on Cu2SrSiS4 (trigonal): band gap 3.04 eV.", "Measured on Cu2SrSiS4 (trigonal): band gap 3.4 eV.", "Measured on SrCu2SiS4 (P3121): band gap 3.04 eV (powder, 295 K, diffuse reflectance).", "Measured on Cu2SrSiS4 (P31): smallest direct gap 3.4 eV (powder, diffuse reflectance)."], "ground_state": {"method": "r²SCAN", "program": "dft", "energy_above_hull_meV_per_atom": 31, "band_gap_eV": 1.72, "magnetic_order": "none"}, "notes_on_the_results": {"notes": ["Spin–orbit coupling doesn't change the gap in r²SCAN on this structure, and so is taken not to change HSE06's."]}, "run_times": {"this_property": ["HSE06 single point with band energies (8 atoms, 75 k-points, bands at 5 k-points): 25 s on 16 vCPUs (AMD EPYC).", "r²SCAN+SOC single point with band energies (8 atoms, 75 k-points, with a search for the band edges over many further k-points): 21 s on 16 vCPUs (AMD EPYC).", "Together these used 12 vCPU-minutes.", "Of these, the runs added for a study of the band edges with spin–orbit coupling (methods run: r²SCAN+SOC) used 5.6 vCPU-minutes.", "A calculation may also rest on runs that weren't added for it."]}}